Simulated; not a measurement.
{"material": "amorphous Si₀.₈In₀.₂O₁.₉ on 4H-SiC", "family": "amorphous insulators on GaN and silicon carbide", "design": {"channel": "4H-SiC", "host": "Si", "guest": "In", "share": 0.2, "nitrogen": 0}, "what": "one periodic stack of amorphous Si₀.₈In₀.₂O₁.₉ and 4H-SiC(0001), with two interfaces", "formula": "In8C120H24O88Si152", "method": "Quenched from the melt with the learned potential PET-MAD, and partly relaxed in r²SCAN with the channel's inner planes held. The barriers use this stack's line-up, HSE06 edges for the channel, and dielectric-dependent PBE0 edges for the vibrating glass. The channel is two mirrored halves, whose backs are capped with hydrogen and face each other across a gap.", "check_against_measurements": {"summary": "Barriers for holes were compared with 18 photoemission values from three groups, mostly of simple oxides on GaN. A change of insulator within one group's values was 0.63 eV off, against 1.03 eV for predicting no change, but among the metal oxides alone it was hardly better than predicting no change. Barriers for electrons failed the same check (1.6 eV off, no better than no change), and oxynitrides, the interface's own dipole and the other properties are unchecked.", "properties": {"barrier for holes": {"bar": "missed, with an error in a change of 0.63 eV, where 0.5 was allowed and predicting no change gives 1.03", "least_change_taken_as_resolved": "0.65 eV"}}, "failed": {"barrier for electrons": "an error in a change of 1.63 eV, against a bar of 0.50 and 1.60 for predicting no change"}}, "known_limit": "Against 12 measured cases on GaN and SiC, ten of this method's conduction edges were within about 0.8 eV, as often high as low. MgO's was about 3 eV too low, and that of an oxide of Al and Ti 1.5 eV too high. So a change in the barrier for electrons between insulators was no better than predicting none.", "caveats": ["By our own rule, a cell is partly crystallised if its cations' strongest Bragg peak is over half a perfect crystal's. Glassy ones have 0.15 to 0.4 of it, and some lie between.", "The hybrid's gaps of these glasses can miss those of real films by about 2 eV either way. Silica's is 9.9 eV against a measured 8.9 (Afanas'ev and Stesmans, 2000), and MgO's barriers on GaN are 2.3 eV for holes and 0.1 for electrons, against a measured 1.2 and 2.8 (Supardan and colleagues, 2019)."], "against_photoemission": "This very pair wasn't compared. In the check's SiO₂ on 4H-SiC, the insulator's conduction edge over the channel's valence edge is 0.13 eV above one group's measured value, and the barrier for holes is 0.88 eV above one group's measured value. This design may miss by another amount.", "quench_ps": 14.1, "partly_crystallised": false, "strongest_bragg_peak_of_the_cations": 0.208, "barriers_ev": {"electrons": 0.97, "holes": 2.986}, "r2scan_gap_at_one_k_point_ev": 0.035, "largest_force_left_ev_angstrom": 0.102, "structure_from_learned_potential": {"lattice_angstrom": [[9.228, 5.328, 0.0], [-9.228, 5.328, 0.0], [0.0, 0.0, 47.648]], "sites_fractional": [["Si", 0.9984, 0.5047, 0.5735], ["Si", 0.1634, 0.8335, 0.5743], ["Si", 0.9912, 0.997, 0.5736], ["Si", 0.1655, 0.3325, 0.573], ["Si", 0.3299, 0.6673, 0.5757], ["Si", 0.3285, 0.1668, 0.5752], ["Si", 0.4942, 0.498, 0.5763], ["Si", 0.6665, 0.831, 0.5755], ["Si", 0.4939, 0.9999, 0.5784], ["Si", 0.6633, 0.3364, 0.577], ["Si", 0.8326, 0.6642, 0.5742], ["Si", 0.8369, 0.1692, 0.5766], ["C", 0.1665, 0.6695, 0.5609], ["C", 0.3304, 0.9998, 0.5622], ["C", 0.1608, 0.1636, 0.5611], ["C", 0.3315, 0.5008, 0.5618], ["C", 0.4996, 0.8345, 0.5636], ["C", 0.4963, 0.3336, 0.5621], ["C", 0.6641, 0.6635, 0.5625], ["C", 0.8277, 0.0006, 0.5612], ["C", 0.6659, 0.1671, 0.5647], ["C", 0.8297, 0.4985, 0.5608], ["C", 0.9971, 0.833, 0.5611], ["C", 0.9988, 0.3357, 0.5618], ["Si", 0.167, 0.6675, 0.522], ["Si", 0.3331, 0.9998, 0.5227], ["Si", 0.1658, 0.1659, 0.522], ["Si", 0.3334, 0.5003, 0.5224], ["Si", 0.5002, 0.8342, 0.5233], ["Si", 0.4997, 0.3337, 0.5228], ["Si", 0.666, 0.6656, 0.5227], ["Si", 0.8317, 0.0003, 0.5222], ["Si", 0.6664, 0.1664, 0.5238], ["Si", 0.8321, 0.4994, 0.522], ["Si", 0.9997, 0.8332, 0.522], ["Si", 0.9993, 0.3335, 0.5223], ["C", 0.1667, 0.5, 0.5092], ["C", 0.3333, 0.8333, 0.5092], ["C", 0.1667, 1.0, 0.5092], ["C", 0.3333, 0.3333, 0.5092], ["C", 0.5, 0.6667, 0.5092], ["C", 0.5, 0.1667, 0.5092], ["C", 0.6667, 0.5, 0.5092], ["C", 0.8333, 0.8333, 0.5092], ["C", 0.6667, 1.0, 0.5092], ["C", 0.8333, 0.3333, 0.5092], ["C", 0.0, 0.6667, 0.5092], ["C", 0.0, 0.1667, 0.5092], ["Si", 0.1667, 0.5, 0.4695], ["Si", 0.3333, 0.8333, 0.4695], ["Si", 0.1667, 1.0, 0.4695], ["Si", 0.3333, 0.3333, 0.4695], ["Si", 0.5, 0.6667, 0.4695], ["Si", 0.5, 0.1667, 0.4695], ["Si", 0.6667, 0.5, 0.4695], ["Si", 0.8333, 0.8333, 0.4695], ["Si", 0.6667, 1.0, 0.4695], ["Si", 0.8333, 0.3333, 0.4695], ["Si", 0.0, 0.6667, 0.4695], ["Si", 0.0, 0.1667, 0.4695], ["C", 0.1667, 0.6667, 0.4562], ["C", 0.3333, 0.0, 0.4562], ["C", 0.1667, 0.1667, 0.4562], ["C", 0.3333, 0.5, 0.4562], ["C", 0.5, 0.8333, 0.4562], ["C", 0.5, 0.3333, 0.4562], ["C", 0.6667, 0.6667, 0.4562], ["C", 0.8333, 0.0, 0.4562], ["C", 0.6667, 0.1667, 0.4562], ["C", 0.8333, 0.5, 0.4562], ["C", 0.0, 0.8333, 0.4562], ["C", 0.0, 0.3333, 0.4562], ["Si", 0.1667, 0.6667, 0.4166], ["Si", 0.3333, 0.0, 0.4166], ["Si", 0.1667, 0.1667, 0.4166], ["Si", 0.3333, 0.5, 0.4166], ["Si", 0.5, 0.8333, 0.4166], ["Si", 0.5, 0.3333, 0.4166], ["Si", 0.6667, 0.6667, 0.4166], ["Si", 0.8333, 0.0, 0.4166], ["Si", 0.6667, 0.1667, 0.4166], ["Si", 0.8333, 0.5, 0.4166], ["Si", 0.0, 0.8333, 0.4166], ["Si", 0.0, 0.3333, 0.4166], ["C", 1.0, 0.5, 0.4035], ["C", 0.1667, 0.8333, 0.4035], ["C", 0.0, 0.0, 0.4035], ["C", 0.1667, 0.3333, 0.4035], ["C", 0.3333, 0.6667, 0.4035], ["C", 0.3333, 0.1667, 0.4035], ["C", 0.5, 0.5, 0.4035], ["C", 0.6667, 0.8333, 0.4035], ["C", 0.5, 1.0, 0.4035], ["C", 0.6667, 0.3333, 0.4035], ["C", 0.8333, 0.6667, 0.4035], ["C", 0.8333, 0.1667, 0.4035], ["Si", 1.0, 0.5, 0.3638], ["Si", 0.1667, 0.8333, 0.3638], ["Si", 0.0, 0.0, 0.3638], ["Si", 0.1667, 0.3333, 0.3638], ["Si", 0.3333, 0.6667, 0.3638], ["Si", 0.3333, 0.1667, 0.3638], ["Si", 0.5, 0.5, 0.3638], ["Si", 0.6667, 0.8333, 0.3638], ["Si", 0.5, 1.0, 0.3638], ["Si", 0.6667, 0.3333, 0.3638], ["Si", 0.8333, 0.6667, 0.3638], ["Si", 0.8333, 0.1667, 0.3638], ["C", 0.1667, 0.6667, 0.3505], ["C", 0.3333, 0.0, 0.3505], ["C", 0.1667, 0.1667, 0.3505], ["C", 0.3333, 0.5, 0.3505], ["C", 0.5, 0.8333, 0.3505], ["C", 0.5, 0.3333, 0.3505], ["C", 0.6667, 0.6667, 0.3505], ["C", 0.8333, 0.0, 0.3505], ["C", 0.6667, 0.1667, 0.3505], ["C", 0.8333, 0.5, 0.3505], ["C", 0.0, 0.8333, 0.3505], ["C", 0.0, 0.3333, 0.3505], ["H", 0.1667, 0.6667, 0.3281], ["H", 0.3333, 0.0, 0.3281], ["H", 0.1667, 0.1667, 0.3281], ["H", 0.3333, 0.5, 0.3281], ["H", 0.5, 0.8333, 0.3281], ["H", 0.5, 0.3333, 0.3281], ["H", 0.6667, 0.6667, 0.3281], ["H", 0.8333, 0.0, 0.3281], ["H", 0.6667, 0.1667, 0.3281], ["H", 0.8333, 0.5, 0.3281], ["H", 0.0, 0.8333, 0.3281], ["H", 0.0, 0.3333, 0.3281], ["Si", 0.0023, 0.5054, 0.9996], ["Si", 0.1721, 0.8434, 0.9987], ["Si", 0.0016, 0.0081, 0.9983], ["Si", 0.1669, 0.3372, 1.0], ["Si", 0.334, 0.668, 0.9991], ["Si", 0.3348, 0.1727, 0.0007], ["Si", 0.5071, 0.5116, 0.9981], ["Si", 0.6727, 0.84, 0.9996], ["Si", 0.5001, 0.0083, 0.9999], ["Si", 0.679, 0.3458, 0.9963], ["Si", 0.8325, 0.6748, 0.9997], ["Si", 0.8293, 0.1688, 0.0011], ["C", 0.1697, 0.673, 0.0122], ["C", 0.3344, 0.0053, 0.0146], ["C", 0.1689, 0.1718, 0.0138], ["C", 0.3373, 0.5043, 0.0127], ["C", 0.5018, 0.8386, 0.0117], ["C", 0.5073, 0.3424, 0.0107], ["C", 0.6677, 0.6726, 0.0143], ["C", 0.8346, 0.0041, 0.014], ["C", 0.6654, 0.1748, 0.0131], ["C", 0.837, 0.5081, 0.0128], ["C", 0.0031, 0.8394, 0.012], ["C", 0.9999, 0.338, 0.0137], ["Si", 0.1671, 0.6678, 0.0522], ["Si", 0.3331, 0.0006, 0.0531], ["Si", 0.1666, 0.1671, 0.0526], ["Si", 0.3345, 0.5006, 0.0523], ["Si", 0.5005, 0.8342, 0.052], ["Si", 0.5022, 0.3355, 0.0515], ["Si", 0.6666, 0.6675, 0.0529], ["Si", 0.8337, 0.0003, 0.0527], ["Si", 0.6661, 0.1688, 0.0524], ["Si", 0.8335, 0.5008, 0.0522], ["Si", 0.0007, 0.8346, 0.0519], ["Si", 1.0, 0.3341, 0.0527], ["C", 0.1667, 0.5, 0.0659], ["C", 0.3333, 0.8333, 0.0659], ["C", 0.1667, 1.0, 0.0659], ["C", 0.3333, 0.3333, 0.0659], ["C", 0.5, 0.6667, 0.0659], ["C", 0.5, 0.1667, 0.0659], ["C", 0.6667, 0.5, 0.0659], ["C", 0.8333, 0.8333, 0.0659], ["C", 0.6667, 1.0, 0.0659], ["C", 0.8333, 0.3333, 0.0659], ["C", 0.0, 0.6667, 0.0659], ["C", 0.0, 0.1667, 0.0659], ["Si", 0.1667, 0.5, 0.1057], ["Si", 0.3333, 0.8333, 0.1057], ["Si", 0.1667, 1.0, 0.1057], ["Si", 0.3333, 0.3333, 0.1057], ["Si", 0.5, 0.6667, 0.1057], ["Si", 0.5, 0.1667, 0.1057], ["Si", 0.6667, 0.5, 0.1057], ["Si", 0.8333, 0.8333, 0.1057], ["Si", 0.6667, 1.0, 0.1057], ["Si", 0.8333, 0.3333, 0.1057], ["Si", 0.0, 0.6667, 0.1057], ["Si", 0.0, 0.1667, 0.1057], ["C", 0.1667, 0.6667, 0.1189], ["C", 0.3333, 0.0, 0.1189], ["C", 0.1667, 0.1667, 0.1189], ["C", 0.3333, 0.5, 0.1189], ["C", 0.5, 0.8333, 0.1189], ["C", 0.5, 0.3333, 0.1189], ["C", 0.6667, 0.6667, 0.1189], ["C", 0.8333, 0.0, 0.1189], ["C", 0.6667, 0.1667, 0.1189], ["C", 0.8333, 0.5, 0.1189], ["C", 0.0, 0.8333, 0.1189], ["C", 0.0, 0.3333, 0.1189], ["Si", 0.1667, 0.6667, 0.1585], ["Si", 0.3333, 0.0, 0.1585], ["Si", 0.1667, 0.1667, 0.1585], ["Si", 0.3333, 0.5, 0.1585], ["Si", 0.5, 0.8333, 0.1585], ["Si", 0.5, 0.3333, 0.1585], ["Si", 0.6667, 0.6667, 0.1585], ["Si", 0.8333, 0.0, 0.1585], ["Si", 0.6667, 0.1667, 0.1585], ["Si", 0.8333, 0.5, 0.1585], ["Si", 0.0, 0.8333, 0.1585], ["Si", 0.0, 0.3333, 0.1585], ["C", 1.0, 0.5, 0.1716], ["C", 0.1667, 0.8333, 0.1716], ["C", 0.0, 0.0, 0.1716], ["C", 0.1667, 0.3333, 0.1716], ["C", 0.3333, 0.6667, 0.1716], ["C", 0.3333, 0.1667, 0.1716], ["C", 0.5, 0.5, 0.1716], ["C", 0.6667, 0.8333, 0.1716], ["C", 0.5, 1.0, 0.1716], ["C", 0.6667, 0.3333, 0.1716], ["C", 0.8333, 0.6667, 0.1716], ["C", 0.8333, 0.1667, 0.1716], ["Si", 1.0, 0.5, 0.2114], ["Si", 0.1667, 0.8333, 0.2114], ["Si", 0.0, 0.0, 0.2114], ["Si", 0.1667, 0.3333, 0.2114], ["Si", 0.3333, 0.6667, 0.2114], ["Si", 0.3333, 0.1667, 0.2114], ["Si", 0.5, 0.5, 0.2114], ["Si", 0.6667, 0.8333, 0.2114], ["Si", 0.5, 1.0, 0.2114], ["Si", 0.6667, 0.3333, 0.2114], ["Si", 0.8333, 0.6667, 0.2114], ["Si", 0.8333, 0.1667, 0.2114], ["C", 0.1667, 0.6667, 0.2246], ["C", 0.3333, 0.0, 0.2246], ["C", 0.1667, 0.1667, 0.2246], ["C", 0.3333, 0.5, 0.2246], ["C", 0.5, 0.8333, 0.2246], ["C", 0.5, 0.3333, 0.2246], ["C", 0.6667, 0.6667, 0.2246], ["C", 0.8333, 0.0, 0.2246], ["C", 0.6667, 0.1667, 0.2246], ["C", 0.8333, 0.5, 0.2246], ["C", 0.0, 0.8333, 0.2246], ["C", 0.0, 0.3333, 0.2246], ["H", 0.1667, 0.6667, 0.2471], ["H", 0.3333, 0.0, 0.2471], ["H", 0.1667, 0.1667, 0.2471], ["H", 0.3333, 0.5, 0.2471], ["H", 0.5, 0.8333, 0.2471], ["H", 0.5, 0.3333, 0.2471], ["H", 0.6667, 0.6667, 0.2471], ["H", 0.8333, 0.0, 0.2471], ["H", 0.6667, 0.1667, 0.2471], ["H", 0.8333, 0.5, 0.2471], ["H", 0.0, 0.8333, 0.2471], ["H", 0.0, 0.3333, 0.2471], ["O", 0.8877, 0.3056, 0.698], ["O", 0.1544, 0.9112, 0.8387], ["O", 0.8843, 0.3335, 0.9224], ["Si", 0.0021, 0.0471, 0.8979], ["O", 0.4687, 0.225, 0.6603], ["O", 0.1728, 0.1605, 0.7494], ["O", 0.9277, 0.8537, 0.6499], ["O", 0.3189, 0.1692, 0.6085], ["O", 0.2939, 0.7818, 0.782], ["O", 0.6614, 0.4286, 0.8033], ["O", 0.5737, 0.9813, 0.9133], ["O", 0.1611, 0.339, 0.9668], ["Si", 0.4413, 0.1923, 0.8978], ["O", 0.473, 0.996, 0.6119], ["O", 0.3121, 0.7308, 0.9129], ["O", 0.6857, 0.8207, 0.6096], ["O", 0.6263, 0.5378, 0.7272], ["O", 0.1982, 0.8724, 0.9645], ["Si", 0.8262, 0.8939, 0.6305], ["O", 0.2488, 0.3576, 0.8703], ["O", 0.2151, 0.5217, 0.8155], ["Si", 0.784, 0.9307, 0.6904], ["O", 0.8551, 0.6676, 0.6086], ["O", 0.4228, 0.3313, 0.9072], ["O", 0.6181, 0.7426, 0.7598], ["O", 0.4991, 0.0642, 0.6976], ["O", 0.2083, 0.3993, 0.7693], ["Si", 0.6726, 0.6874, 0.9491], ["Si", 0.5981, 0.6733, 0.729], ["Si", 0.0624, 0.4949, 0.8303], ["O", 0.1978, 0.3697, 0.7143], ["O", 0.8073, 0.1604, 0.9681], ["O", 0.7104, 0.0686, 0.8548], ["O", 0.0574, 0.142, 0.6496], ["Si", 0.4961, 0.2134, 0.6933], ["Si", 0.3417, 0.0216, 0.9527], ["O", 0.9215, 0.7075, 0.8729], ["In", 0.2969, 0.521, 0.6374], ["O", 0.9449, 0.4397, 0.746], ["O", 0.8884, 0.5945, 0.7117], ["In", 0.8388, 0.9743, 0.8183], ["O", 0.6057, 0.2507, 0.8907], ["O", 0.4964, 0.8036, 0.8697], ["Si", 0.9983, 0.6674, 0.6228], ["O", 0.3868, 0.4693, 0.6701], ["Si", 0.1048, 0.2628, 0.8519], ["O", 0.5133, 0.7034, 0.9235], ["O", 0.3598, 0.0575, 0.9201], ["Si", 0.3237, 0.162, 0.7462], ["O", 0.0624, 0.3875, 0.6466], ["Si", 0.9641, 0.5988, 0.742], ["O", 0.9988, 0.9003, 0.907], ["O", 0.6983, 0.9968, 0.7066], ["Si", 0.3159, 0.511, 0.6968], ["Si", 0.0241, 0.7442, 0.8456], ["O", 0.902, 0.6854, 0.8204], ["Si", 0.869, 0.4503, 0.9419], ["O", 0.8801, 0.6142, 0.7689], ["Si", 0.7166, 0.5191, 0.7014], ["O", 0.7124, 0.774, 0.705], ["O", 0.0093, 0.6499, 0.6552], ["Si", 0.4844, 0.3274, 0.7996], ["O", 0.6784, 0.8269, 0.9655], ["O", 0.4802, 0.0146, 0.9661], ["O", 0.322, 0.6511, 0.9653], ["In", 0.7378, 0.163, 0.8961], ["O", 0.665, 0.3542, 0.6102], ["O", 0.6537, 0.3455, 0.7014], ["Si", 0.1327, 0.2849, 0.7435], ["Si", 0.2846, 0.8484, 0.7525], ["O", 0.4785, 0.5001, 0.6107], ["In", 0.9801, 0.1909, 0.9457], ["O", 0.1453, 0.2504, 0.8192], ["O", 0.9293, 0.461, 0.8085], ["O", 0.2648, 0.4624, 0.9201], ["O", 0.5837, 0.8694, 0.8174], ["O", 0.3359, 0.1589, 0.9668], ["Si", 0.2785, 0.3398, 0.9034], ["O", 0.8746, 0.179, 0.6109], ["O", 0.9598, 0.9851, 0.607], ["Si", 0.0243, 0.2437, 0.6298], ["O", 0.9586, 0.2091, 0.7439], ["Si", 0.866, 0.2803, 0.7312], ["O", 0.0002, 0.5309, 0.607], ["O", 0.2846, 0.9982, 0.7527], ["O", 0.6945, 0.1725, 0.7406], ["O", 0.1636, 0.3244, 0.6074], ["O", 0.7025, 0.5617, 0.6699], ["Si", 0.3263, 0.0451, 0.8415], ["In", 0.4776, 0.7744, 0.7819], ["Si", 0.0473, 0.0021, 0.6668], ["O", 0.4339, 0.6216, 0.7191], ["O", 0.3211, 0.6679, 0.6092], ["O", 0.0193, 0.0968, 0.8642], ["O", 0.9993, 0.5103, 0.9654], ["In", 0.0133, 0.4934, 0.678], ["O", 0.4493, 0.2744, 0.7671], ["In", 0.3334, 0.0315, 0.6363], ["O", 0.7169, 0.3744, 0.962], ["Si", 0.5855, 0.0317, 0.7216], ["O", 0.3956, 0.1783, 0.8179], ["O", 0.4143, 0.4339, 0.8049], ["Si", 0.3395, 0.6224, 0.9331], ["Si", 0.2476, 0.3999, 0.802], ["O", 0.0144, 0.3508, 0.85], ["O", 0.1335, 0.7256, 0.7376], ["O", 0.9086, 0.593, 0.9221], ["Si", 0.8372, 0.5424, 0.8004], ["O", 0.4531, 0.8967, 0.7395], ["O", 0.3331, 0.1237, 0.8705], ["Si", 0.4858, 0.8213, 0.9035], ["O", 0.8712, 0.067, 0.9092], ["O", 0.809, 0.6784, 0.9662], ["In", 0.5717, 0.4249, 0.6398], ["O", 0.3762, 0.2107, 0.7143], ["O", 0.53, 0.5413, 0.9637], ["Si", 0.8929, 0.7204, 0.9064], ["O", 0.7549, 0.94, 0.6567], ["O", 0.4277, 0.9731, 0.8405], ["O", 0.0975, 0.6411, 0.8466], ["O", 0.2383, 0.5915, 0.6817], ["O", 0.9979, 0.0205, 0.9653], ["O", 0.1939, 0.9986, 0.6686], ["O", 0.1426, 0.1834, 0.9133], ["Si", 0.5544, 0.9337, 0.8466], ["O", 0.9591, 0.0035, 0.695], ["O", 0.142, 0.8188, 0.6094], ["O", 0.737, 0.696, 0.9173]]}, "structure_after_r2scan": {"lattice_angstrom": [[9.228, 5.328, 0.0], [-9.228, 5.328, 0.0], [0.0, 0.0, 47.648]], "sites_fractional": [["Si", 0.9988, 0.5013, 0.5737], ["Si", 0.1633, 0.8302, 0.5745], ["Si", 0.9922, 0.9945, 0.5736], ["Si", 0.1657, 0.3289, 0.5734], ["Si", 0.3304, 0.6643, 0.5763], ["Si", 0.3308, 0.1652, 0.5759], ["Si", 0.4957, 0.4958, 0.5768], ["Si", 0.6671, 0.8284, 0.5753], ["Si", 0.4953, 0.9965, 0.5783], ["Si", 0.6643, 0.3337, 0.5772], ["Si", 0.8338, 0.6612, 0.5746], ["Si", 0.8372, 0.1664, 0.5767], ["C", 0.1668, 0.6664, 0.5612], ["C", 0.3305, 0.9971, 0.5626], ["C", 0.1621, 0.1609, 0.5615], ["C", 0.3315, 0.4976, 0.5622], ["C", 0.4994, 0.8308, 0.5636], ["C", 0.4967, 0.3311, 0.5623], ["C", 0.6647, 0.6606, 0.5626], ["C", 0.8281, 0.9981, 0.5612], ["C", 0.666, 0.164, 0.5647], ["C", 0.8298, 0.4953, 0.561], ["C", 0.9973, 0.8303, 0.5613], ["C", 0.9993, 0.3328, 0.5621], ["Si", 0.1675, 0.6673, 0.5222], ["Si", 0.3332, 0.9997, 0.5229], ["Si", 0.1664, 0.1655, 0.5222], ["Si", 0.3337, 0.5001, 0.5226], ["Si", 0.5003, 0.8337, 0.5233], ["Si", 0.5, 0.3336, 0.5229], ["Si", 0.6664, 0.6652, 0.5228], ["Si", 0.8321, 0.0002, 0.5222], ["Si", 0.6669, 0.1663, 0.5238], ["Si", 0.8324, 0.4992, 0.5222], ["Si", 1.0, 0.833, 0.5221], ["Si", 0.9996, 0.3334, 0.5224], ["C", 0.1667, 0.5, 0.5092], ["C", 0.3333, 0.8333, 0.5092], ["C", 0.1667, 1.0, 0.5092], ["C", 0.3333, 0.3333, 0.5092], ["C", 0.5, 0.6667, 0.5092], ["C", 0.5, 0.1667, 0.5092], ["C", 0.6667, 0.5, 0.5092], ["C", 0.8333, 0.8333, 0.5092], ["C", 0.6667, 1.0, 0.5092], ["C", 0.8333, 0.3333, 0.5092], ["C", 0.0, 0.6667, 0.5092], ["C", 0.0, 0.1667, 0.5092], ["Si", 0.1667, 0.5, 0.4695], ["Si", 0.3333, 0.8333, 0.4695], ["Si", 0.1667, 1.0, 0.4695], ["Si", 0.3333, 0.3333, 0.4695], ["Si", 0.5, 0.6667, 0.4695], ["Si", 0.5, 0.1667, 0.4695], ["Si", 0.6667, 0.5, 0.4695], ["Si", 0.8333, 0.8333, 0.4695], ["Si", 0.6667, 1.0, 0.4695], ["Si", 0.8333, 0.3333, 0.4695], ["Si", 0.0, 0.6667, 0.4695], ["Si", 0.0, 0.1667, 0.4695], ["C", 0.1667, 0.6667, 0.4562], ["C", 0.3333, 0.0, 0.4562], ["C", 0.1667, 0.1667, 0.4562], ["C", 0.3333, 0.5, 0.4562], ["C", 0.5, 0.8333, 0.4562], ["C", 0.5, 0.3333, 0.4562], ["C", 0.6667, 0.6667, 0.4562], ["C", 0.8333, 0.0, 0.4562], ["C", 0.6667, 0.1667, 0.4562], ["C", 0.8333, 0.5, 0.4562], ["C", 0.0, 0.8333, 0.4562], ["C", 0.0, 0.3333, 0.4562], ["Si", 0.1667, 0.6667, 0.4166], ["Si", 0.3333, 0.0, 0.4166], ["Si", 0.1667, 0.1667, 0.4166], ["Si", 0.3333, 0.5, 0.4166], ["Si", 0.5, 0.8333, 0.4166], ["Si", 0.5, 0.3333, 0.4166], ["Si", 0.6667, 0.6667, 0.4166], ["Si", 0.8333, 0.0, 0.4166], ["Si", 0.6667, 0.1667, 0.4166], ["Si", 0.8333, 0.5, 0.4166], ["Si", 0.0, 0.8333, 0.4166], ["Si", 0.0, 0.3333, 0.4166], ["C", 1.0, 0.5, 0.4035], ["C", 0.1667, 0.8333, 0.4035], ["C", 0.0, 0.0, 0.4035], ["C", 0.1667, 0.3333, 0.4035], ["C", 0.3333, 0.6667, 0.4035], ["C", 0.3333, 0.1667, 0.4035], ["C", 0.5, 0.5, 0.4035], ["C", 0.6667, 0.8333, 0.4035], ["C", 0.5, 1.0, 0.4035], ["C", 0.6667, 0.3333, 0.4035], ["C", 0.8333, 0.6667, 0.4035], ["C", 0.8333, 0.1667, 0.4035], ["Si", 1.0, 0.5, 0.3638], ["Si", 0.1667, 0.8333, 0.3638], ["Si", 0.0, 0.0, 0.3638], ["Si", 0.1667, 0.3333, 0.3638], ["Si", 0.3333, 0.6667, 0.3638], ["Si", 0.3333, 0.1667, 0.3638], ["Si", 0.5, 0.5, 0.3638], ["Si", 0.6667, 0.8333, 0.3638], ["Si", 0.5, 1.0, 0.3638], ["Si", 0.6667, 0.3333, 0.3638], ["Si", 0.8333, 0.6667, 0.3638], ["Si", 0.8333, 0.1667, 0.3638], ["C", 0.1667, 0.6667, 0.3505], ["C", 0.3333, 0.0, 0.3505], ["C", 0.1667, 0.1667, 0.3505], ["C", 0.3333, 0.5, 0.3505], ["C", 0.5, 0.8333, 0.3505], ["C", 0.5, 0.3333, 0.3505], ["C", 0.6667, 0.6667, 0.3505], ["C", 0.8333, 0.0, 0.3505], ["C", 0.6667, 0.1667, 0.3505], ["C", 0.8333, 0.5, 0.3505], ["C", 0.0, 0.8333, 0.3505], ["C", 0.0, 0.3333, 0.3505], ["H", 0.1667, 0.6667, 0.3281], ["H", 0.3333, 0.0, 0.3281], ["H", 0.1667, 0.1667, 0.3281], ["H", 0.3333, 0.5, 0.3281], ["H", 0.5, 0.8333, 0.3281], ["H", 0.5, 0.3333, 0.3281], ["H", 0.6667, 0.6667, 0.3281], ["H", 0.8333, 0.0, 0.3281], ["H", 0.6667, 0.1667, 0.3281], ["H", 0.8333, 0.5, 0.3281], ["H", 0.0, 0.8333, 0.3281], ["H", 0.0, 0.3333, 0.3281], ["Si", 0.002, 0.5018, 0.9996], ["Si", 0.1718, 0.8399, 0.9989], ["Si", 0.0027, 0.0061, 0.9984], ["Si", 0.1672, 0.3348, 0.9999], ["Si", 0.3342, 0.6642, 0.9985], ["Si", 0.3353, 0.1696, 0.0004], ["Si", 0.5069, 0.5074, 0.9983], ["Si", 0.6726, 0.8362, 0.9992], ["Si", 0.5009, 0.0045, 0.9999], ["Si", 0.6791, 0.3417, 0.9964], ["Si", 0.832, 0.6717, 0.9993], ["Si", 0.8311, 0.166, 0.0012], ["C", 0.1691, 0.6691, 0.0119], ["C", 0.3338, 0.0019, 0.0146], ["C", 0.1687, 0.1684, 0.0137], ["C", 0.3361, 0.5004, 0.0127], ["C", 0.5009, 0.8343, 0.0115], ["C", 0.5062, 0.3377, 0.0107], ["C", 0.6668, 0.6686, 0.0143], ["C", 0.8333, 0.9996, 0.0142], ["C", 0.6647, 0.1707, 0.0132], ["C", 0.8362, 0.5048, 0.0127], ["C", 0.0017, 0.8353, 0.0119], ["C", 0.9988, 0.3344, 0.0139], ["Si", 0.1675, 0.6676, 0.0521], ["Si", 0.3335, 0.0005, 0.0531], ["Si", 0.1671, 0.1671, 0.0527], ["Si", 0.3347, 0.5005, 0.0523], ["Si", 0.5005, 0.8336, 0.0519], ["Si", 0.5023, 0.335, 0.0516], ["Si", 0.6669, 0.6673, 0.0529], ["Si", 0.8339, 0.9999, 0.0529], ["Si", 0.6667, 0.1684, 0.0526], ["Si", 0.8337, 0.5009, 0.0522], ["Si", 0.0007, 0.8343, 0.052], ["Si", 0.0003, 0.3338, 0.0528], ["C", 0.1667, 0.5, 0.0659], ["C", 0.3333, 0.8333, 0.0659], ["C", 0.1667, 1.0, 0.0659], ["C", 0.3333, 0.3333, 0.0659], ["C", 0.5, 0.6667, 0.0659], ["C", 0.5, 0.1667, 0.0659], ["C", 0.6667, 0.5, 0.0659], ["C", 0.8333, 0.8333, 0.0659], ["C", 0.6667, 1.0, 0.0659], ["C", 0.8333, 0.3333, 0.0659], ["C", 0.0, 0.6667, 0.0659], ["C", 0.0, 0.1667, 0.0659], ["Si", 0.1667, 0.5, 0.1057], ["Si", 0.3333, 0.8333, 0.1057], ["Si", 0.1667, 1.0, 0.1057], ["Si", 0.3333, 0.3333, 0.1057], ["Si", 0.5, 0.6667, 0.1057], ["Si", 0.5, 0.1667, 0.1057], ["Si", 0.6667, 0.5, 0.1057], ["Si", 0.8333, 0.8333, 0.1057], ["Si", 0.6667, 1.0, 0.1057], ["Si", 0.8333, 0.3333, 0.1057], ["Si", 0.0, 0.6667, 0.1057], ["Si", 0.0, 0.1667, 0.1057], ["C", 0.1667, 0.6667, 0.1189], ["C", 0.3333, 0.0, 0.1189], ["C", 0.1667, 0.1667, 0.1189], ["C", 0.3333, 0.5, 0.1189], ["C", 0.5, 0.8333, 0.1189], ["C", 0.5, 0.3333, 0.1189], ["C", 0.6667, 0.6667, 0.1189], ["C", 0.8333, 0.0, 0.1189], ["C", 0.6667, 0.1667, 0.1189], ["C", 0.8333, 0.5, 0.1189], ["C", 0.0, 0.8333, 0.1189], ["C", 0.0, 0.3333, 0.1189], ["Si", 0.1667, 0.6667, 0.1585], ["Si", 0.3333, 0.0, 0.1585], ["Si", 0.1667, 0.1667, 0.1585], ["Si", 0.3333, 0.5, 0.1585], ["Si", 0.5, 0.8333, 0.1585], ["Si", 0.5, 0.3333, 0.1585], ["Si", 0.6667, 0.6667, 0.1585], ["Si", 0.8333, 0.0, 0.1585], ["Si", 0.6667, 0.1667, 0.1585], ["Si", 0.8333, 0.5, 0.1585], ["Si", 0.0, 0.8333, 0.1585], ["Si", 0.0, 0.3333, 0.1585], ["C", 1.0, 0.5, 0.1716], ["C", 0.1667, 0.8333, 0.1716], ["C", 0.0, 0.0, 0.1716], ["C", 0.1667, 0.3333, 0.1716], ["C", 0.3333, 0.6667, 0.1716], ["C", 0.3333, 0.1667, 0.1716], ["C", 0.5, 0.5, 0.1716], ["C", 0.6667, 0.8333, 0.1716], ["C", 0.5, 1.0, 0.1716], ["C", 0.6667, 0.3333, 0.1716], ["C", 0.8333, 0.6667, 0.1716], ["C", 0.8333, 0.1667, 0.1716], ["Si", 1.0, 0.5, 0.2114], ["Si", 0.1667, 0.8333, 0.2114], ["Si", 0.0, 0.0, 0.2114], ["Si", 0.1667, 0.3333, 0.2114], ["Si", 0.3333, 0.6667, 0.2114], ["Si", 0.3333, 0.1667, 0.2114], ["Si", 0.5, 0.5, 0.2114], ["Si", 0.6667, 0.8333, 0.2114], ["Si", 0.5, 1.0, 0.2114], ["Si", 0.6667, 0.3333, 0.2114], ["Si", 0.8333, 0.6667, 0.2114], ["Si", 0.8333, 0.1667, 0.2114], ["C", 0.1667, 0.6667, 0.2246], ["C", 0.3333, 0.0, 0.2246], ["C", 0.1667, 0.1667, 0.2246], ["C", 0.3333, 0.5, 0.2246], ["C", 0.5, 0.8333, 0.2246], ["C", 0.5, 0.3333, 0.2246], ["C", 0.6667, 0.6667, 0.2246], ["C", 0.8333, 0.0, 0.2246], ["C", 0.6667, 0.1667, 0.2246], ["C", 0.8333, 0.5, 0.2246], ["C", 0.0, 0.8333, 0.2246], ["C", 0.0, 0.3333, 0.2246], ["H", 0.1667, 0.6667, 0.2471], ["H", 0.3333, 0.0, 0.2471], ["H", 0.1667, 0.1667, 0.2471], ["H", 0.3333, 0.5, 0.2471], ["H", 0.5, 0.8333, 0.2471], ["H", 0.5, 0.3333, 0.2471], ["H", 0.6667, 0.6667, 0.2471], ["H", 0.8333, 0.0, 0.2471], ["H", 0.6667, 0.1667, 0.2471], ["H", 0.8333, 0.5, 0.2471], ["H", 0.0, 0.8333, 0.2471], ["H", 0.0, 0.3333, 0.2471], ["O", 0.8946, 0.2863, 0.6985], ["O", 0.1588, 0.8769, 0.8383], ["O", 0.8851, 0.3163, 0.9228], ["Si", 0.0028, 0.0259, 0.8988], ["O", 0.475, 0.1985, 0.661], ["O", 0.1698, 0.1216, 0.7494], ["O", 0.9257, 0.8424, 0.6491], ["O", 0.3277, 0.168, 0.6096], ["O", 0.3027, 0.7508, 0.7831], ["O", 0.6587, 0.397, 0.8034], ["O", 0.5761, 0.9625, 0.9132], ["O", 0.1582, 0.3338, 0.9668], ["Si", 0.4447, 0.1709, 0.8968], ["O", 0.4751, 0.987, 0.6118], ["O", 0.3206, 0.7088, 0.9112], ["O", 0.6867, 0.817, 0.6093], ["O", 0.6444, 0.5193, 0.7278], ["O", 0.1977, 0.8656, 0.9647], ["Si", 0.827, 0.8878, 0.6298], ["O", 0.245, 0.3294, 0.8696], ["O", 0.2073, 0.4826, 0.8157], ["Si", 0.7824, 0.906, 0.6898], ["O", 0.8572, 0.6618, 0.609], ["O", 0.4239, 0.3093, 0.9054], ["O", 0.6305, 0.7231, 0.7582], ["O", 0.4992, 0.032, 0.6986], ["O", 0.2048, 0.3599, 0.7692], ["Si", 0.6675, 0.679, 0.9479], ["Si", 0.6037, 0.646, 0.7277], ["Si", 0.057, 0.4584, 0.8308], ["O", 0.1988, 0.3323, 0.7139], ["O", 0.8068, 0.1499, 0.9684], ["O", 0.7155, 0.0535, 0.8545], ["O", 0.0516, 0.1312, 0.6506], ["Si", 0.4976, 0.1817, 0.6938], ["Si", 0.3407, 0.0137, 0.9527], ["O", 0.9268, 0.6904, 0.8733], ["In", 0.2991, 0.5094, 0.6373], ["O", 0.9489, 0.4056, 0.7479], ["O", 0.8951, 0.5589, 0.7122], ["In", 0.8535, 0.9205, 0.8114], ["O", 0.6116, 0.2341, 0.8917], ["O", 0.5179, 0.7834, 0.8697], ["Si", 0.9995, 0.6603, 0.6235], ["O", 0.3849, 0.4418, 0.6691], ["Si", 0.0995, 0.2287, 0.8519], ["O", 0.5213, 0.6881, 0.9248], ["O", 0.3589, 0.0414, 0.9199], ["Si", 0.3223, 0.1262, 0.7462], ["O", 0.0635, 0.3789, 0.6469], ["Si", 0.968, 0.5636, 0.7432], ["O", 0.0015, 0.8812, 0.9087], ["O", 0.7039, 0.9719, 0.7083], ["Si", 0.3153, 0.477, 0.6969], ["Si", 0.0252, 0.7127, 0.8458], ["O", 0.9004, 0.6512, 0.821], ["Si", 0.8667, 0.4331, 0.942], ["O", 0.8821, 0.5811, 0.7695], ["Si", 0.7216, 0.4847, 0.7019], ["O", 0.7018, 0.7429, 0.7016], ["O", 0.0186, 0.643, 0.6557], ["Si", 0.482, 0.2927, 0.7993], ["O", 0.679, 0.8201, 0.9654], ["O", 0.4799, 0.0099, 0.9662], ["O", 0.3232, 0.642, 0.9646], ["In", 0.7409, 0.1433, 0.895], ["O", 0.6643, 0.3474, 0.6105], ["O", 0.6522, 0.3111, 0.704], ["Si", 0.1318, 0.2475, 0.7429], ["Si", 0.2887, 0.8153, 0.7535], ["O", 0.4797, 0.4939, 0.6113], ["In", 0.9798, 0.1851, 0.9449], ["O", 0.1371, 0.2129, 0.8192], ["O", 0.9237, 0.4248, 0.8093], ["O", 0.2745, 0.4445, 0.92], ["O", 0.6034, 0.8478, 0.8168], ["O", 0.3347, 0.1516, 0.9665], ["Si", 0.28, 0.3185, 0.9026], ["O", 0.8737, 0.1726, 0.6111], ["O", 0.9617, 0.9826, 0.6072], ["Si", 0.0227, 0.2344, 0.63], ["O", 0.9579, 0.1734, 0.7433], ["Si", 0.8692, 0.2503, 0.7312], ["O", 0.0004, 0.5243, 0.6074], ["O", 0.2874, 0.9644, 0.7536], ["O", 0.6979, 0.1445, 0.7416], ["O", 0.163, 0.3148, 0.6079], ["O", 0.7057, 0.5226, 0.6704], ["Si", 0.3314, 0.01, 0.8407], ["In", 0.4918, 0.7535, 0.7813], ["Si", 0.0457, 0.9892, 0.6663], ["O", 0.4338, 0.5779, 0.7203], ["O", 0.3218, 0.6606, 0.61], ["O", 0.0183, 0.0651, 0.8649], ["O", 0.9966, 0.4977, 0.9655], ["In", 0.0158, 0.481, 0.6787], ["O", 0.4475, 0.2421, 0.7668], ["In", 0.3304, 0.0149, 0.6354], ["O", 0.7158, 0.3623, 0.9621], ["Si", 0.5889, 0.0042, 0.7225], ["O", 0.3972, 0.1409, 0.817], ["O", 0.4074, 0.3942, 0.8056], ["Si", 0.3444, 0.6044, 0.933], ["Si", 0.2418, 0.3626, 0.8019], ["O", 0.0082, 0.3154, 0.8509], ["O", 0.1375, 0.6902, 0.7393], ["O", 0.9054, 0.5746, 0.9224], ["Si", 0.8346, 0.508, 0.8008], ["O", 0.4584, 0.8669, 0.7406], ["O", 0.342, 0.0936, 0.8694], ["Si", 0.4949, 0.8031, 0.9028], ["O", 0.8732, 0.0496, 0.9098], ["O", 0.8048, 0.6706, 0.9659], ["In", 0.5571, 0.399, 0.6403], ["O", 0.3745, 0.1756, 0.7145], ["O", 0.5278, 0.533, 0.964], ["Si", 0.8932, 0.7029, 0.9065], ["O", 0.7542, 0.9277, 0.6567], ["O", 0.4316, 0.936, 0.8397], ["O", 0.0914, 0.6036, 0.8476], ["O", 0.2411, 0.5652, 0.6838], ["O", 0.9969, 0.0159, 0.9654], ["O", 0.1931, 0.9882, 0.6677], ["O", 0.1432, 0.1657, 0.9138], ["Si", 0.5688, 0.9111, 0.8457], ["O", 0.9564, 0.9785, 0.6952], ["O", 0.1427, 0.8136, 0.6099], ["O", 0.738, 0.6819, 0.9167]]}, "definitions": "The barrier for holes is the channel's valence edge less the insulator's, and that for electrons is the insulator's conduction edge less the channel's. By our own rule, the glass's valence edge passes over one filled level for every 20 anions, which in oxides usually puts it 0.2 to 0.7 eV under the highest, and with nitrogen can put it further. Its conduction edge passes over up to as many empty levels that are spread over fewer than ten atoms.", "run_times": ["r²SCAN and HSE06 on the channel's crystal (8 atoms): 8 s on 16 vCPUs (Intel Xeon).", "melt, quench and vibrations of the glass with PET-MAD, 6 runs (116 atoms): 4,463 to 4,695 s each on 4 vCPUs (AMD EPYC).", "r²SCAN relaxation of the glass in the DFT code, 6 runs (116 atoms): 132 to 743 s each on 16 vCPUs (AMD EPYC, Intel Xeon).", "levels of the glass in the DFT code, once with HSE06 and twice with dielectric-dependent PBE0, 6 runs (116 atoms): 223 to 407 s each on 16 vCPUs (AMD EPYC).", "melt and quench of the insulator on the channel with PET-MAD, 10 runs (296 atoms): 887 to 1,722 s each on 16 vCPUs (AMD EPYC, Intel Xeon).", "r²SCAN relaxation of the stack in the DFT code, 10 runs (392 atoms): 212 to 530 s each on 16 vCPUs (AMD EPYC, Intel Xeon)."]}